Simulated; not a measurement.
{"formula": "NdMnPO", "space_group": "P4/nmm", "property": "infrared spectrum", "method": {"name": "r²SCAN, from the harmonic vibrations at Γ and the Born charges, with those charges from Berry phases, and with the electronic permittivity in HSE06", "program": "our DFT code", "known_error": "In our tests of r²SCAN on 200 measured infrared and Raman lines of 41 crystals, half of the frequencies were within 1.6% and nine in ten within 7%, soft ones worst, but no intensity was compared with a measurement; none of those tests used our PAW files with 4f in the core or was on a magnet."}, "notes": ["In our tests HSE06's electronic permittivity was 5% below the measured one in MnO, and 7 to 25% below PBEsol+U's in four oxides.", "By symmetry, the optical modes are 2A1g + 2B1g + 4Eg, seen in Raman spectra alone; and 3A2u + 3Eu, seen in infrared spectra alone.", "Only a few kinds of bond are examined in naming a mode's motion, so it may also stretch others.", "The lines are at their harmonic, transverse frequencies. Stability away from Γ wasn't calculated. Intensities are areas, averaged over directions and for a mole of the formula as it's written. A relative one has the largest as 100, and is null where symmetry forbids the line. Brackets give the direction of the field that is absorbed. Only the main shares of the kinetic energy are given.", "The remaining notes are on the crystal's structure and ground state.", "Nd is calculated as trivalent, with its 4f electrons held in the core, so their moment and levels are left out. Its PAW file is pslibrary's, regenerated with an added f projector that was set by agreement with VASP.", "r²SCAN can choose the wrong magnetic order, or give one to a crystal that really has none."], "caution": "The crystal's structure or ground state is in some doubt; see the notes after the results.", "structure": {"origin_choice": 2, "cell": {"a": 4.005, "c": 8.728}, "sites": [["Nd", "2c", 0.25, 0.25, 0.3634], ["Mn", "2a", 0.75, 0.25, 0], ["P", "2c", 0.25, 0.25, 0.8416], ["O", "2b", 0.75, 0.25, 0.5]], "relaxed_in": "r²SCAN", "starting_structure": "a calculated one from the Materials Project"}, "values": {"infrared_active_lines": 6, "strongest_line_cm-1": 360, "its_intensity_km_per_mol": 1203, "total_intensity_km_per_mol": 2821, "highest_polar_longitudinal_frequency_cm-1": 556, "lines": [{"frequency_cm-1": 64, "symmetry": "Eu (⊥ c)", "relative_intensity": 6, "raman_active": false, "kinetic_energy": "Mn 45%, Nd 33%, P 20%"}, {"frequency_cm-1": 110, "symmetry": "A2u (∥ c)", "relative_intensity": 5, "raman_active": false, "kinetic_energy": "Mn 44%, Nd 35%, P 21%"}, {"frequency_cm-1": 122, "symmetry": "Eg", "relative_intensity": null, "raman_active": true, "kinetic_energy": "Nd 99%"}, {"frequency_cm-1": 166, "symmetry": "Eg", "relative_intensity": null, "raman_active": true, "kinetic_energy": "Mn 58%, P 41%"}, {"frequency_cm-1": 172, "symmetry": "B1g", "relative_intensity": null, "raman_active": true, "kinetic_energy": "Mn 100%"}, {"frequency_cm-1": 190, "symmetry": "A1g", "relative_intensity": null, "raman_active": true, "kinetic_energy": "Nd 97%"}, {"frequency_cm-1": 283, "symmetry": "A1g", "relative_intensity": null, "raman_active": true, "kinetic_energy": "P 97%", "motion": "stretches Mn–P"}, {"frequency_cm-1": 290, "symmetry": "Eg", "relative_intensity": null, "raman_active": true, "kinetic_energy": "P 58%, Mn 42%", "motion": "stretches Mn–P"}, {"frequency_cm-1": 292, "symmetry": "Eu (⊥ c)", "relative_intensity": 53, "raman_active": false, "kinetic_energy": "P 67%, Mn 32%", "motion": "stretches Mn–P"}, {"frequency_cm-1": 319, "symmetry": "A2u (∥ c)", "relative_intensity": 14, "raman_active": false, "kinetic_energy": "P 61%, Mn 34%", "motion": "stretches Mn–P"}, {"frequency_cm-1": 354, "symmetry": "B1g", "relative_intensity": null, "raman_active": true, "kinetic_energy": "O 100%", "motion": "stretches Nd–O"}, {"frequency_cm-1": 360, "symmetry": "Eu (⊥ c)", "relative_intensity": 100, "raman_active": false, "kinetic_energy": "O 91%", "motion": "stretches Nd–O"}, {"frequency_cm-1": 468, "symmetry": "A2u (∥ c)", "relative_intensity": 56, "raman_active": false, "kinetic_energy": "O 88%", "motion": "stretches Nd–O"}, {"frequency_cm-1": 495, "symmetry": "Eg", "relative_intensity": null, "raman_active": true, "kinetic_energy": "O 99%", "motion": "stretches Nd–O"}]}, "ground_state": {"method": "r²SCAN", "program": "our DFT code", "energy_above_hull_meV_per_atom": 0, "magnetic_order_without_4f_moments": "antiferromagnetic"}, "notes_on_the_results": {"notes": ["The Born charges, as means over directions and each element's atoms, are 4.55 for Nd, 0.86 for Mn, −2.24 for P and −3.17 for O. A line's dipole needn't follow from the mean Born charges, since their principal values run from 0.09 to 1.24 for Mn and from −2.65 to −1.41 for P.", "The remaining notes are on the crystal's structure and ground state.", "Without a U, the gap in r²SCAN of a compound with moments on an open d shell can be several times too narrow."]}, "run_times": {"this_property": ["Our DFT code, r²SCAN finite-difference Γ-point phonons with their ground state (8 atoms, 192 k-points, spin-polarised): 2.8 min on 16 vCPUs (Intel Xeon).", "Our DFT code, r²SCAN single point with Berry-phase polarisation, 7 runs (8 atoms, 405 k-points, spin-polarised): 41 to 62 s each on 4 vCPUs (Intel Xeon), summing to 6.5 min.", "Our DFT code, r²SCAN single point with Berry-phase polarisation, 4 runs (8 atoms, 405 k-points, spin-polarised): 17 to 48 s each on 16 vCPUs (Intel Xeon), summing to 2.1 min.", "Our DFT code, HSE06 single point (8 atoms, 64 k-points, spin-polarised): 2.4 min on 16 vCPUs (Intel Xeon).", "Our DFT code, HSE06 DFPT permittivity and Born charges with their ground state (8 atoms, 64 k-points, 240-point k-mesh for the field's response in a reduced basis, 1,296-point k-mesh for the sum of the electric susceptibility, 3×3×3 k-mesh for the exact exchange in that response, spin-polarised): 28 min on 32 vCPUs (Intel Xeon).", "Together these used 18 vCPU-hours."]}}